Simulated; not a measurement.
{"material": "amorphous Sn₇₂In₂₈ oxide", "nominal_atomic_percent": {"In": 9.79, "O": 65.03, "Sn": 25.17}, "how_its_cells_were_made": "The learned potential PET-MAD-S 1.6 cooled 6 melts of about 102 atoms (starting temperature 3400 to 3800 K) at 76 to 84 K/ps, with its pressure corrected to DFT's, to 45% of their starting temperature, and then to 300 K in a few ps. VASP, in r²SCAN+rVV10 without spin, then relaxed each glass's atoms and volume at 0 K. Springs kept the hot anions from pairing. So fast a quench leaves more disorder than a real glass has, and the composition may really crystallise or unmix.", "cell": "Number 5 of 6. One cell's values scatter about the glass's.", "atoms_in_the_cell": {"In": 10, "O": 65, "Sn": 25}, "structure": {"method": "A learned potential's quench, last relaxed in r²SCAN+rVV10 by our DFT code.", "cubic_cell_side_angstrom": 10.804, "positions_angstrom": {"In": [[1.67, 10.13, 4.54], [9.67, 2.43, 1.97], [7.62, 6.52, 6.11], [0.29, 5.42, 5.14], [1.81, 1.41, 1.03], [8.02, 5.06, 2.92], [2.13, 8.29, 7.47], [4.01, 0.35, 9.5], [10.6, 8.7, 10.05], [2.66, 6.41, 10.14]], "O": [[6.11, 3.38, 9.99], [1.16, 7.58, 9.12], [2.81, 0.2, 2.84], [0.21, 10.61, 9.25], [3.73, 2.57, 2.33], [1.03, 3.43, 1.57], [4.05, 5.15, 3.74], [1.51, 3.59, 4.2], [3.64, 4.86, 1.06], [6.28, 4.88, 7.21], [8.18, 1.62, 0.67], [9.06, 4.43, 1.03], [10.49, 9.06, 3.81], [4.21, 5.07, 9.23], [9.32, 10.2, 0.19], [3.76, 7.44, 0.96], [1.73, 6.07, 3.32], [9.88, 6.0, 3.48], [6.79, 6.19, 10.19], [1.67, 6.81, 5.92], [4.7, 1.97, 8.18], [7.93, 2.91, 6.4], [0.88, 6.05, 0.65], [9.62, 4.92, 9.25], [1.69, 4.6, 9.32], [7.79, 8.29, 4.85], [1.98, 2.11, 7.79], [6.63, 7.65, 7.56], [5.35, 10.21, 4.57], [5.19, 9.77, 2.02], [2.74, 10.44, 7.83], [3.49, 1.14, 5.31], [8.61, 3.14, 3.58], [3.5, 3.9, 6.51], [4.53, 6.42, 6.08], [9.35, 5.53, 6.42], [2.71, 10.46, 0.17], [6.2, 4.49, 1.71], [3.77, 7.62, 8.7], [8.67, 8.11, 9.41], [6.85, 7.12, 2.07], [0.11, 0.78, 2.23], [6.44, 1.26, 2.85], [7.52, 0.54, 9.04], [8.71, 9.73, 7.25], [9.45, 7.78, 1.29], [2.33, 8.48, 3.39], [0.87, 1.03, 5.51], [6.59, 9.32, 10.55], [0.48, 3.86, 6.5], [6.39, 0.86, 6.35], [8.8, 0.42, 4.46], [6.77, 5.49, 4.51], [3.28, 9.02, 5.77], [10.69, 2.3, 10.63], [4.86, 7.53, 3.55], [7.83, 9.72, 2.3], [10.03, 1.71, 7.84], [5.31, 9.99, 8.2], [0.44, 9.48, 6.37], [5.59, 2.79, 4.63], [3.17, 2.42, 10.4], [0.89, 8.84, 1.32], [5.23, 1.11, 0.32], [8.23, 2.99, 8.91]], "Sn": [[7.24, 9.37, 8.51], [7.76, 4.45, 10.26], [3.22, 3.46, 8.59], [6.69, 2.1, 7.94], [0.21, 4.34, 10.62], [4.56, 1.11, 3.55], [9.89, 9.86, 2.06], [9.37, 1.07, 9.72], [4.86, 3.12, 0.68], [6.78, 0.17, 1.07], [7.44, 1.86, 4.71], [5.18, 4.56, 5.44], [2.03, 2.65, 5.83], [0.32, 7.08, 2.28], [0.81, 0.44, 7.5], [5.17, 6.38, 8.08], [7.69, 7.74, 0.32], [3.2, 9.25, 1.71], [2.5, 4.28, 2.67], [3.22, 7.17, 4.7], [4.54, 10.58, 6.44], [6.38, 8.84, 3.47], [5.01, 6.14, 2.04], [9.31, 9.59, 5.43], [9.54, 3.72, 7.43]]}}, "density": {"method": "The volume that VASP's r²SCAN+rVV10 gave after the learned potential's quench.", "known_error": "It was 4% from the measured density (root mean square) in 45 oxide glasses and dense films.", "g_per_cm3": 6.79}, "thermal_conductivity": {"method": "Calculated by the harmonic theory of Allen and Feldman, in r²SCAN+rVV10 without spin, by our plane-wave PAW DFT code. That relaxed the cell's atoms again at its volume, to 0.003 eV/Å, and found its force constants by perturbation theory, at 500 eV and Γ. They were interpolated to 4×4×4 wavevectors, with the long-ranged forces of the Born charges. A mode's diffusivity sums its couplings to the others by the heat flux, and we gave that sum's delta function a Gaussian's standard deviation of 1.1 meV, which is four spacings of the lower half of the modes. The modes have Bose–Einstein statistics, and the structure is frozen at every temperature. Anharmonicity, the long free paths of sound waves, any electrons' heat and a film's interfaces are left out.", "known_error": "It usually reads low, and it failed its check on films. For about 55 bulk oxide glasses at room temperature, it gave a median 0.8 of the measured value, and 0.65 to 1.1 for eight in ten. About a quarter of those were measured as diffusivities, which we multiplied by our own heat capacities. For 19 oxide and nitride films the median was 0.8 too, but that range was 0.5 to 1.6, and it predicted the changes between one laboratory's films no better than assuming none. In–Zn and In–Ga–Zn oxides read 0.45 to 0.75, and no oxide of Hf or Zr could be checked. Other temperatures are nearly unchecked, and the cold values can be much lower still, as Si₃N₄'s was at 100 K.", "cautions": ["Some of these results are doubtful; see the notes after them."], "at_300_k_w_per_m_k": 0.819, "along_x_y_and_z_at_300_k_w_per_m_k": [0.8, 0.836, 0.82], "by_temperature_w_per_m_k": {"100 K": 0.427, "150 K": 0.58, "200 K": 0.689, "250 K": 0.765, "300 K": 0.819, "400 K": 0.884, "500 K": 0.92, "600 K": 0.942}, "notes_on_the_results": {"cautions": ["In this cell, the Bragg reflections are near or over our limit for a glass, so there may be some crystalline order."]}}, "dielectric_response": {"method": "Perturbation theory in r²SCAN+rVV10 by our DFT code, on a shifted 2×2×2 mesh, with the ions' part from the harmonic modes at Γ. One soft mode can dominate that part in a cell.", "known_error": "These weren't themselves checked against measurements. In 356 oxide cells both constants were a median 2% above those of a method in VASP, whose static constant erred by about 25% against measured oxides. That one was 1.6 to 1.8 times too high for five of nine films with much La or Zr, and only 0.4 to 0.6 of the four highest measured constants, those of Nb₂O₅, SrTa₂O₆, LaLuO₃ and a bismuth borate.", "electronic_dielectric_constant": 4.4, "static_dielectric_constant": 15.7, "mean_born_charges_e": {"In": 3.4, "O": -2.12, "Sn": 4.15}}, "run_times": ["r²SCAN+rVV10 relaxation, perturbation theory with a field and Allen–Feldman sums in our DFT code (100 atoms): 564 s on 16 vCPUs (AMD EPYC)."]}